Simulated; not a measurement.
{"series": "Permittivity and gap: rock-salt MgO, as a (111) film under biaxial strain", "what_changes": "the strain", "about": "These values are gathered from the members' own records, and the series may have further members that aren't given here. A pair of members is compared in the methods that have both. The methods disagree on it if two put it in opposite orders, each by more than any stated margin, and it's otherwise too close to tell if one is within that margin. Signs are counted likewise. A percentage is null where the mean size is within the margin. Agreement between methods doesn't show that they're right.", "quantities": [{"quantity": "1000 over the static permittivity normal to the film", "methods_and_checks": ["DFT in VASP at 0 K, in small ordered cells, from structures that the learned potential PET-MAD proposed. Each functional has its own relaxations. Of the checks against measurements that bear on such cells, r²SCAN+rVV10 passed 2 and missed 1, as the members' records say. Measured films of about Mg₁₃Be₃O₁₆ have a permittivity of 18 (Lee and others), nearly twice MgO's, which this method misses: r²SCAN+rVV10 gives about 9.6, against MgO's 9.5."], "members": [{"member": "−2%", "r²SCAN+rVV10": 115.2, "PBEsol": 108.3, "LDA": 115.6}, {"member": "−1%", "r²SCAN+rVV10": 110.6, "PBEsol": 103.6, "LDA": 110.9}, {"member": "0%", "r²SCAN+rVV10": 105.8, "PBEsol": 98.9, "LDA": 106.2}, {"member": "+1%", "r²SCAN+rVV10": 101.2, "PBEsol": 94.3, "LDA": 101.4}, {"member": "+2%", "r²SCAN+rVV10": 96.2, "PBEsol": 89.6, "LDA": 96.5}], "agreement": {"margin": 0.8, "all methods": {"on_each_member's_sign": {"agree": 5, "disagree": 0}, "on_each_pair's_order": {"agree": 10, "disagree": 0}}, "PBEsol against r²SCAN+rVV10": {"on_each_member's_sign": {"agree": 5, "disagree": 0}, "on_each_pair's_order": {"agree": 10, "disagree": 0}, "mean_difference": -6.86, "mean_absolute_difference_as_percent_of_the_mean_size": 6.5, "mean_absolute_difference_in_changes_between_members_as_percent_of_their_mean_size": 1.7}, "LDA against r²SCAN+rVV10": {"on_each_member's_sign": {"agree": 5, "disagree": 0}, "on_each_pair's_order": {"agree": 10, "disagree": 0}, "mean_difference": 0.32, "mean_absolute_difference_as_percent_of_the_mean_size": 0.3, "mean_absolute_difference_in_changes_between_members_as_percent_of_their_mean_size": 1.1}}}, {"quantity": "1000 over the mean static permittivity", "methods_and_checks": ["DFT in VASP at 0 K, in small ordered cells, from structures that the learned potential PET-MAD proposed. Each functional has its own relaxations. Of the checks against measurements that bear on such cells, r²SCAN+rVV10 passed 2 and missed 1, as the members' records say. Measured films of about Mg₁₃Be₃O₁₆ have a permittivity of 18 (Lee and others), nearly twice MgO's, which this method misses: r²SCAN+rVV10 gives about 9.6, against MgO's 9.5."], "members": [{"member": "−2%", "r²SCAN+rVV10": 115.8, "PBEsol": 108.7, "LDA": 115.9}, {"member": "−1%", "r²SCAN+rVV10": 110.9, "PBEsol": 103.9, "LDA": 111.1}, {"member": "0%", "r²SCAN+rVV10": 105.8, "PBEsol": 99.0, "LDA": 106.2}, {"member": "+1%", "r²SCAN+rVV10": 100.9, "PBEsol": 94.0, "LDA": 101.2}, {"member": "+2%", "r²SCAN+rVV10": 95.5, "PBEsol": 88.8, "LDA": 96.0}], "agreement": {"margin": 0.8, "all methods": {"on_each_member's_sign": {"agree": 5, "disagree": 0}, "on_each_pair's_order": {"agree": 10, "disagree": 0}}, "PBEsol against r²SCAN+rVV10": {"on_each_member's_sign": {"agree": 5, "disagree": 0}, "on_each_pair's_order": {"agree": 10, "disagree": 0}, "mean_difference": -6.9, "mean_absolute_difference_as_percent_of_the_mean_size": 6.5, "mean_absolute_difference_in_changes_between_members_as_percent_of_their_mean_size": 2.0}, "LDA against r²SCAN+rVV10": {"on_each_member's_sign": {"agree": 5, "disagree": 0}, "on_each_pair's_order": {"agree": 10, "disagree": 0}, "mean_difference": 0.3, "mean_absolute_difference_as_percent_of_the_mean_size": 0.3, "mean_absolute_difference_in_changes_between_members_as_percent_of_their_mean_size": 2.0}}}, {"quantity": "the permittivity between fields of ±1 MV/cm normal to the film", "methods_and_checks": ["DFT in VASP at 0 K, in small ordered cells, from structures that the learned potential PET-MAD proposed. Each functional has its own relaxations. For such cells it has no check against measurements."], "members": [{"member": "−2%", "r²SCAN+rVV10": 8.65, "PBEsol": 9.23, "LDA": 8.66}, {"member": "−1%", "r²SCAN+rVV10": 9.06, "PBEsol": 9.66, "LDA": 9.0}, {"member": "0%", "r²SCAN+rVV10": 9.49, "PBEsol": 10.1, "LDA": 9.42}, {"member": "+1%", "r²SCAN+rVV10": 9.9, "PBEsol": 10.6, "LDA": 9.82}, {"member": "+2%", "r²SCAN+rVV10": 10.4, "PBEsol": 11.2, "LDA": 10.4}], "agreement": {"margin": 0.3, "all methods": {"on_each_member's_sign": {"agree": 5, "disagree": 0}, "on_each_pair's_order": {"agree": 10, "disagree": 0}}, "PBEsol against r²SCAN+rVV10": {"on_each_member's_sign": {"agree": 5, "disagree": 0}, "on_each_pair's_order": {"agree": 10, "disagree": 0}, "mean_difference": 0.658, "mean_absolute_difference_as_percent_of_the_mean_size": 6.9, "mean_absolute_difference_in_changes_between_members_as_percent_of_their_mean_size": 12.4}, "LDA against r²SCAN+rVV10": {"on_each_member's_sign": {"agree": 5, "disagree": 0}, "on_each_pair's_order": {"agree": 10, "disagree": 0}, "mean_difference": -0.04, "mean_absolute_difference_as_percent_of_the_mean_size": 0.5, "mean_absolute_difference_in_changes_between_members_as_percent_of_their_mean_size": 5.8}}}, {"quantity": "the gap, in eV", "methods_and_checks": ["DFT in VASP at 0 K, in small ordered cells, from structures that the learned potential PET-MAD proposed. Each functional has its own relaxations, but for the hybrids and any G₀W₀, which are on the r²SCAN+rVV10 structures. Of the checks against measurements that bear on such cells, HSE06 passed 1 and missed none, as the members' records say."], "members": [{"member": "−2%", "r²SCAN+rVV10": 6.01, "PBEsol": 4.89, "LDA": 5.29, "HSE06": 6.95, "dielectric-dependent hybrid": 8.44}, {"member": "−1%", "r²SCAN+rVV10": 5.88, "PBEsol": 4.77, "LDA": 5.17, "HSE06": 6.81, "dielectric-dependent hybrid": 8.28}, {"member": "0%", "r²SCAN+rVV10": 5.75, "PBEsol": 4.65, "LDA": 5.05, "HSE06": 6.66, "dielectric-dependent hybrid": 8.11}, {"member": "+1%", "r²SCAN+rVV10": 5.51, "PBEsol": 4.42, "LDA": 4.81, "HSE06": 6.42, "dielectric-dependent hybrid": 7.84, "G₀W₀": 7.53}, {"member": "+2%", "r²SCAN+rVV10": 5.27, "PBEsol": 4.2, "LDA": 4.58, "HSE06": 6.18, "dielectric-dependent hybrid": 7.57, "G₀W₀": 7.27}], "agreement": {"margin": 0.02, "all methods": {"on_each_member's_sign": {"agree": 5, "disagree": 0}, "on_each_pair's_order": {"agree": 10, "disagree": 0}}, "PBEsol against r²SCAN+rVV10": {"on_each_member's_sign": {"agree": 5, "disagree": 0}, "on_each_pair's_order": {"agree": 10, "disagree": 0}, "mean_difference": -1.1, "mean_absolute_difference_as_percent_of_the_mean_size": 19.3, "mean_absolute_difference_in_changes_between_members_as_percent_of_their_mean_size": 6.5}, "LDA against r²SCAN+rVV10": {"on_each_member's_sign": {"agree": 5, "disagree": 0}, "on_each_pair's_order": {"agree": 10, "disagree": 0}, "mean_difference": -0.704, "mean_absolute_difference_as_percent_of_the_mean_size": 12.4, "mean_absolute_difference_in_changes_between_members_as_percent_of_their_mean_size": 3.8}, "HSE06 against r²SCAN+rVV10": {"on_each_member's_sign": {"agree": 5, "disagree": 0}, "on_each_pair's_order": {"agree": 10, "disagree": 0}, "mean_difference": 0.92, "mean_absolute_difference_as_percent_of_the_mean_size": 16.2, "mean_absolute_difference_in_changes_between_members_as_percent_of_their_mean_size": 4.3}, "dielectric-dependent hybrid against r²SCAN+rVV10": {"on_each_member's_sign": {"agree": 5, "disagree": 0}, "on_each_pair's_order": {"agree": 10, "disagree": 0}, "mean_difference": 2.36, "mean_absolute_difference_as_percent_of_the_mean_size": 41.6, "mean_absolute_difference_in_changes_between_members_as_percent_of_their_mean_size": 17.8}, "G₀W₀ against r²SCAN+rVV10": {"on_each_member's_sign": {"agree": 2, "disagree": 0}, "on_each_pair's_order": {"agree": 1, "disagree": 0}, "mean_difference": 2.01, "mean_absolute_difference_as_percent_of_the_mean_size": 37.3, "mean_absolute_difference_in_changes_between_members_as_percent_of_their_mean_size": 8.3}}}]}